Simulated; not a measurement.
{"formula": "Mg3Al2Si3O12", "space_group": "Ia-3d", "property": "the phonon spectrum, its stability, and the vibrational entropy and zero-point energy", "method": {"name": "harmonic phonons, starting from the crystal as relaxed in r²SCAN", "program": "dft", "settings": {"functional": "r2SCAN"}, "run_in": "r²SCAN", "as_run": ["Harmonic phonons with r²SCAN, by frozen waves at 2 distinct wavevectors, interpolated by phonopy from a superlattice that is at least 11 Å across. The LO–TO splitting is from Born charges and ε∞ found by perturbation theory with r²SCAN."], "by_quantity": ["standard entropy: r²SCAN, harmonic, at 298 K", "heat capacity: r²SCAN, harmonic, at constant volume, at 298 K", "highest phonon at Γ without LO–TO splitting: r²SCAN, harmonic"], "in_general": "Force constants come from frozen waves, after relaxing the crystal again if the functional is another, and the LO–TO splitting from Born charges. Anharmonicity is left out, so a structure that heat keeps stable can have imaginary modes. Soft modes depend strongly on the cell, and therefore on the functional. Nine in ten simple crystals' entropies lie within 6% of measured ones (76 tests; CRC Handbook; Robie and Hemingway, 1995). The DFT code gives the forces and Born charges. Our own scripts find the force constants and frequencies at the calculated wavevectors. phonopy interpolates between them, and the scripts sum over its modes."}, "notes": ["Harmonic phonons with r²SCAN, by frozen waves at 2 distinct wavevectors, interpolated by phonopy from a superlattice that is at least 11 Å across. The LO–TO splitting is from Born charges and ε∞ found by perturbation theory with r²SCAN.", "Dispersion: the lowest and highest modes' frequencies in cm⁻¹ along three lines from Γ, in the reciprocal axes of the conventional cell, up to the wave that doubles the primitive cell. A point with * is interpolated. At ζ = 0 the modes have the field of a long wave along that line."], "structure": {"cell": {"a": 11.449}, "sites": [["Mg", "24c", 0.125, 0, 0.25], ["Al", "16a", 0, 0, 0], ["Si", "24d", 0.375, 0, 0.25], ["O", "96h", 0.033, 0.5506, 0.3467]], "relaxed_in": "r²SCAN", "starting_structure": "a measured one from the Crystallography Open Database"}, "values": {"has_no_imaginary_phonon_by_r²SCAN": true, "lowest_optical_phonon_at_Γ_(negative_if_imaginary)_by_r²SCAN_in_cm⁻¹": 120, "highest_phonon_at_Γ_without_the_LO_shift_by_r²SCAN_in_cm⁻¹": 1068, "lowest_phonon_among_the_waves_that_double_the_cell_(negative_if_imaginary)_by_r²SCAN_in_cm⁻¹": 119, "most_imaginary_phonon_(negative_or_0_if_there_is_none)_by_r²SCAN_in_cm⁻¹": 0, "top_of_the_phonon_spectrum_by_r²SCAN_in_cm⁻¹": 1069, "mean_phonon_frequency_by_r²SCAN_in_cm⁻¹": 484, "ratio_of_the_lowest_phonon_gap's_upper_edge_to_its_lower_(1_if_there_is_no_gap)_by_r²SCAN": 1.21, "zero-point_energy_by_r²SCAN_in_meV_per_atom": 90.0, "vibrational_entropy_at_298_K_by_r²SCAN_in_J/(K·mol_of_atoms)": 13.4, "harmonic_heat_capacity_at_298_K_by_r²SCAN_in_J/(K·mol_of_atoms)": 16.3}, "notes_on_the_results": {"notes": ["Stability: no mode is imaginary at the wavevectors that were calculated, and the interpolation finds none between them, though it can miss a weak instability to a uniform strain.", "At Γ the optical modes are at 120 (×3), 128 (×3), 131 (×3), 140, 140 (×3), 162 (×3), 171 (×3), 179 (×3), 191 (×3), 202 (×3), 210 (×5), 210 (×3), 210 (×2), 218 (×3), 224 (×3), 237, 260 (×3), 267 (×3), 268 (×3), 280 (×3), 290 (×3), 290 (×3), 299 (×2), 311, 311, 311 (×2), 313, 322 (×3), 326 (×3), 336 (×3), 337 (×3), 341 (×2), 345 (×3), 345 (×3), 347 (×3), 349 (×2), 353 (×3), 364, 375 (×2), 376, 378 (×2), 382 (×3), 382 (×3), 385 (×3), 394, 404 (×3), 422 (×3), 431 (×2), 445, 453 (×3), 455 (×3), 466, 476 (×3), 477 (×3), 491 (×3), 503 (×3), 504 (×3), 505 (×2), 512 (×3), 517, 522 (×2), 533 (×3), 539 (×3), 554 (×2), 561, 576 (×3), 582 (×3), 583, 598 (×3), 629 (×2), 635 (×3), 646 (×3), 647 (×3), 659 (×2), 669 (×3), 712, 859 (×3), 868 (×2), 875 (×3), 877 (×3), 878 (×3), 888 (×3), 907 (×3), 908 (×3), 911, 912 (×2), 917 (×3), 927, 943 (×2), 946 (×2), 958 (×3), 977 (×3), 977 (×3), 1033, 1049 and 1068 (×3) cm⁻¹. That is without the field of a longitudinal wave, which raises no mode above the highest. The whole spectrum's top is 1069 cm⁻¹.", "On the zone's boundary, where a wave doubles the cell, the lowest mode at each point is 119 cm⁻¹ at H. The softest has 85% of its kinetic energy on Mg and 10% on O. Mg moves furthest.", "Branches, with each element's share of their kinetic energy: 192 from 0 to 712 cm⁻¹ (58% O, 19% Mg, 12% Al, 11% Si); 48 from 859 to 1069 cm⁻¹ (69% O, 29% Si). The gap between them is 147 cm⁻¹ wide, and the frequency of its upper edge is 1.21 times that of its lower edge.", "The mean frequency is 484 cm⁻¹. By element it is 239 for Mg, 439 for Al, 599 for Si and 524 for O. At 298 K the root-mean-square displacement along one axis is 0.097 Å for Mg, 0.058 Å for Al, 0.055 Å for Si and 0.071 Å for O.", "The zero-point energy is 90.0 meV per atom, and the vibrational free energy, with it, is 73 meV per atom at 298 K, 9 at 600 K and −129 at 1000 K. At 298 K the entropy is 13.4 and the heat capacity at constant volume 16.3 J/(K·mol of atoms), which is 65% of 3R. These leave out anharmonicity and thermal expansion.", "Along (ζ, 0, 0), ζ = 0: 0 (×3), 120 (×3), 128 (×2), 131 (×3), 140 (×4), 145, 162 (×3), 171 (×3), 179 (×3), 191 (×2), 202 (×3), 210 (×5), 210 (×3), 210 (×2), 215, …, 977 (×2), 1033, 1049, 1057, 1068 (×3); ζ = 1/2*: 72 (×2), 118, 119 (×2), 121, 122, 126 (×2), 131 (×2), 136, 137, 143 (×2), 147 (×2), 157 (×2), 158, 164, 168, …, 1039, 1044, 1055, 1061 (×2), 1063; ζ = 1: 119 (×4), 122 (×2), 130 (×2), 134 (×6), 146 (×6), 157 (×4), 185 (×4), 211 (×6), 219 (×6), 251 (×6), 254 (×6), 259 (×2), 281 (×2), 284 (×6), 286 (×4), …, 921 (×6), 950 (×2), 980 (×6), 1016 (×2), 1049 (×6).", "Along (ζ, ζ, 0), ζ = 0: as above; ζ = 1/4*: 52, 56, 90, 114, 122, 122, 123, 128, 130, 131, 131, 137, 142, 143, 146, …, 1046, 1052, 1062, 1068, 1069; ζ = 1/2*: 93 (×2), 106 (×2), 122 (×2), 124 (×2), 128 (×2), 135 (×2), 142 (×2), 147 (×2), 150 (×2), 160 (×2), 167 (×2), 178 (×2), 182 (×2), 185 (×2), 187 (×2), …, 985 (×2), 997 (×2), 1045 (×2), 1048 (×2), 1069 (×2).", "Along (ζ, ζ, ζ), ζ = 0: as above; ζ = 1/2*: 111 (×4), 122 (×4), 129 (×4), 139 (×4), 153 (×4), 176 (×4), 183 (×4), 192 (×4), 210 (×4), 227 (×4), 235 (×4), 243 (×4), 261 (×4), 270 (×4), 273 (×4), …, 944 (×4), 948 (×4), 972 (×4), 1021 (×4), 1063 (×4); ζ = 1: 119 (×4), 122 (×2), 130 (×2), 134 (×6), 146 (×6), 157 (×4), 185 (×4), 211 (×6), 219 (×6), 251 (×6), 254 (×6), 259 (×2), 281 (×2), 284 (×6), 286 (×4), …, 921 (×6), 950 (×2), 980 (×6), 1016 (×2), 1049 (×6)."]}, "run_times": {"this_calculation": ["r²SCAN single point (80 atoms, 16 k-points): 40 s on 4 vCPUs (AMD EPYC).", "r²SCAN single point, 18 runs: from 21 s (80 atoms, 16 k-points) to 59 s (160 atoms, 2×2×2 k-mesh) on 16 vCPUs, summing to 10 min.", "r²SCAN DFPT permittivity and Born charges with their ground state (80 atoms, 3×3×3 k-mesh, 3×3×3 k-mesh for the density and further k-points of its own for the field's response): 39 s on 16 vCPUs (AMD EPYC).", "phonopy, phonon spectrum and thermal properties from given force constants (80 atoms): 12 s on 4 vCPUs (AMD EPYC).", "phonopy, phonon dispersion from given force constants (80 atoms): 3 s on 4 vCPUs (AMD EPYC).", "Together these used 2.9 vCPU-hours."]}}